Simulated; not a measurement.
{"formula": "YFe2B2", "space_group": "P-1", "property": "relaxed structure and formation energy", "method": {"name": "r²SCAN", "program": "dft", "known_error": "On magnetic metals in our tests, it missed measured formation enthalpies by 0.08 eV per atom and volumes by 2% on average. Its competing phases and elements may have used any of our builds. Put on one zero, their energies agreed within 0.13 meV per atom in nine of ten, but about one magnetic run in fifty ended in another state."}, "notes": ["A learned potential took the relaxation's first steps, and DFT finished it. No distortion of lower symmetry was looked for, except any that an order of spins or orbitals brings, so the crystal may be unstable against one.", "The hull is built from a list of measured and predicted phases of these elements, in the same method. Most of those were relaxed by a learned potential and then loosely by DFT, which in a few left the potential's cell as it was.", "In our tests the cohesive energies of 22 transition metals missed by 0.4 eV per atom on average, and a compound carries its elements' errors in proportion.", "The states at the Fermi level are averaged over about 0.1 eV.", "A label such as Fe1 counts that element's sites, in the structure's order.", "The formation energy is relative to hcp Y (ferromagnetic in r²SCAN, unlike the real metal; the moments lower that metal by about 40 meV per Y atom), ferromagnetic bcc Fe and α-rhombohedral B.", "r²SCAN puts the magnetic metals Cr, Fe and Co too low in energy beside many of their compounds, so one that has been made can seem unstable, most of all where that element is among its competing phases. In our tests, the formation energies of CoSb, Co₂P, Zr₂Co, HfCo₂, FeGe, FeSi and Cr₃Si lay about 0.1 to 0.2 eV per atom above measured ones, but those of Pt's alloys with Cr or Fe (CrPt₃, FePt, FePt₃ and Fe₃Pt) lay about as far below.", "r²SCAN can give a metal moments that are too large, or that the real one lacks, and can choose the wrong order."], "caution": "Some of these results are doubtful; see the notes after them.", "structure": {"cell": {"a": 4.833, "b": 5.19, "c": 5.886, "alpha": 101.65, "beta": 104.94, "gamma": 112.27}, "sites": [["Y", "2i", 0.1572, 0.4256, 0.2711], ["Fe", "2i", 0.1551, 0.1665, 0.7414], ["Fe", "2i", 0.4261, 0.0041, 0.1722], ["B", "2i", 0.3204, 0.0116, 0.4873], ["B", "2i", 0.4246, 0.616, 0.9451]], "relaxed_in": "r²SCAN", "before_relaxation": {"source": "a guess, made by putting other elements into another crystal's structure, and relaxing or resizing it with learned potentials", "space_group": "C2/c", "cell": {"a": 8.391, "b": 5.601, "c": 6.616, "beta": 125.07}, "sites": [["Y", "4e", 0, 0.0917, 0.25], ["Fe", "8f", 0.1172, 0.4202, 0.7036], ["B", "8f", 0.1713, 0.3036, 0.0374]]}}, "values": {"formation_energy_eV_per_atom": -0.328, "energy_above_hull_meV_per_atom": 61, "cohesive_energy_eV_per_atom": 5.49, "band_gap_eV": 0.0, "states_at_fermi_level_per_eV_per_atom": 0.49, "unenhanced_sommerfeld_coefficient_mJ_per_K2_per_mol_of_atoms": 1.15, "density_g_per_cm3": 5.93, "volume_Å3_per_atom": 12.44, "magnetic_order": "antiferromagnetic", "kind_of_order_is_decided_in_this_method": true, "net_moment_μB_per_formula_unit": 0.0, "dimensions_of_bonding": 3, "is_polar": false, "nearest_neighbours_Å": {"B–B": 1.76, "Fe–B": 2.04, "Y–B": 2.68}, "neighbours": {"Y": "6 B at 2.68 to 2.95 Å, 10 Fe at 2.84 to 3.42 Å and 3 Y (1 at 3.38, 1 at 3.51 and 1 at 3.53 Å) [1 more B at 3.40 Å]", "Fe1": "4 B at 2.04 to 2.08 Å, 4 Fe at 2.48 to 2.97 Å and 5 Y at 2.84 to 3.31 Å", "Fe2": "4 B at 2.04 to 2.18 Å, 4 Fe (2 at 2.31 to 2.48 and 2 at 2.82 to 2.97 Å) and 4 Y (2 at 2.97, 1 at 3.03 and 1 at 3.19 Å)", "B1": "1 B at 1.76 Å, 4 Fe (2 at 2.04, 1 at 2.06 and 1 at 2.10 Å) and 3 Y (1 at 2.75, 1 at 2.79 and 1 at 2.95 Å)", "B2": "1 B at 1.77 Å, 4 Fe at 2.07 to 2.18 Å and 3 Y (1 at 2.68, 1 at 2.70 and 1 at 2.72 Å)"}, "lowest_mixture_of_other_formulas": [{"formula": "Y2B5", "space_group": "P2_1/c", "share_of_atoms": 0.525, "formation_energy_eV_per_atom": -0.668, "structure_is_by_analogy": true}, {"formula": "Y2Fe14B", "space_group": "P4_2/mnm", "share_of_atoms": 0.425, "formation_energy_eV_per_atom": -0.089, "structure_is_from": "the Materials Project"}, {"formula": "Fe", "share_of_atoms": 0.05}], "energy_above_that_mixture_meV_per_atom": 61}, "notes_on_the_results": {"notes": ["The crystal's relaxation began in space group C2/c with 10 atoms in the primitive cell, and didn't keep that symmetry.", "Another structure of this formula, a measured one (COD 1510693) in space group I4/mmm, lies 13 meV per atom below the crystal. That structure has a formation energy of −0.341 eV per atom and 11.9 Å³ per atom, and is listed with 5 atoms in its primitive cell. On its own mesh of k-points, that structure's gap is zero in r²SCAN.", "Against the structure on which the magnetic orders were first compared, the lowest one's relaxation strains the crystal by up to 5.8% and shifts atoms by up to 0.33 Å."]}, "run_times": {"relaxation_and_ground_state": ["The learned potential PET-OMat, first guess at the structure, which DFT may not use (10 atoms): 11 s on 4 vCPUs (Intel Xeon).", "r²SCAN single point, 2 runs (10 atoms): 6 s (245 k-points, light settings) and 8 s (84 k-points, spin-polarised) on 4 vCPUs (AMD EPYC).", "r²SCAN single point, 28 runs (spin-polarised): from 6 s (10 atoms, 300 k-points, light settings) to 59 s (20 atoms, 350 k-points) on 16 vCPUs, summing to 8.2 min.", "r²SCAN relaxation, 7 runs (spin-polarised): from 18 s (10 atoms, 336 k-points, 7 steps) to 58 s (10 atoms, 336 k-points, 11 steps) on 16 vCPUs, summing to 4.5 min.", "r²SCAN single point with band energies (20 atoms, 350 k-points, bands at 511 k-points, spin-polarised): 65 s on 16 vCPUs (AMD EPYC).", "Together these used 3.7 vCPU-hours."]}}